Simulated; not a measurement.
{"formula": "Er2O2S", "space_group": "P-3m1", "property": "phonon spectrum", "method": {"name": "harmonic phonons by finite displacements in r²SCAN", "program": "Our DFT code for the forces and phonopy 4.13 for the interpolation, with our own scripts for the force constants and sums", "known_error": "In our tests of r²SCAN on insulators without moments, the highest optical frequency at Γ, without any longitudinal shift, was typically 1.3% from the measured one (91 crystals) and the entropy at 298 K 1.2% (62), with nine in ten within about 6 and 4%, but one soft polar mode was 30% too low."}, "notes": ["The force constants are from frozen waves at 8 distinct wavevectors, on a superlattice that is at least 13 Å across.", "The LO–TO splitting is from Born charges and ε∞ found by perturbation theory in our DFT code with r²SCAN.", "The optical frequencies at Γ are without the shift of the longitudinal modes.", "The sums over the modes are given whether or not the crystal survives to each temperature, and leave out anharmonicity and thermal expansion.", "The sums also lack the part of the 4f electrons that are held in the core.", "An instability between the calculated wavevectors could be missed, as could a weak one to a uniform strain.", "The Debye temperature is that of a Debye spectrum with the same mean frequency, and can lie far from the usual one, which rests on the sound waves.", "The dispersion's lines are in the reciprocal axes of the conventional cell, and run from Γ up to the wave that doubles the primitive cell. A point with * is interpolated, which is least sure for the lowest branches, and can make a real mode imaginary. At ζ = 0 the longitudinal modes have their shift for that direction.", "Our tests of these vibrations against measurement had no crystal with a partly filled 4f shell in the core.", "The remaining notes are on the crystal's structure and ground state.", "Er is calculated as trivalent, with its 4f electrons held in the core, so their moment and levels are left out. Its PAW file is pslibrary's, regenerated with an added f projector that was set by agreement with VASP.", "The gap in r²SCAN is usually too narrow, but the 4f levels that are left out, above all Pr's and Tb's, can really lie inside a wide gap, and make the real one narrower still."], "structure": {"cell": {"a": 3.739, "c": 6.522}, "sites": [["Er", "2d", "1/3", "2/3", 0.2836], ["O", "2d", "1/3", "2/3", 0.6289], ["S", "1a", 0, 0, 0]], "relaxed_in": "r²SCAN", "starting_structure": "a calculated one from the Materials Project"}, "values": {"has_imaginary_modes": false, "highest_frequency_cm-1": 568, "optical_frequencies_at_gamma_cm-1": [108, 108, 194, 207, 207, 251, 388, 388, 455, 460, 460, 488], "highest_longitudinal_frequency_at_gamma_cm-1": 567, "frequencies_at_zone_boundary_cm-1": {"A": [63, 63, 91, 91, 107, 151, 206, 206, 342, 393, 393, 457, 457, 488, 568], "L": [91, 100, 126, 128, 183, 211, 224, 252, 264, 346, 379, 388, 468, 524, 548], "M": [95, 119, 123, 124, 183, 195, 227, 249, 269, 345, 378, 388, 467, 516, 556]}, "dispersion_cm-1": {"(ζ, 0, 0)": {"ζ = 0": [0, 0, 0, 108, 108, 194, 207, 244, 251, 388, 455, 460, 460, 488, 534], "ζ = 1/8*": [36, 40, 67, 110, 121, 187, 210, 248, 252, 384, 417, 460, 473, 492, 540], "ζ = 1/4": [65, 75, 117, 121, 150, 175, 218, 253, 258, 367, 384, 444, 464, 512, 547], "ζ = 3/8*": [87, 101, 122, 135, 176, 180, 225, 251, 266, 350, 371, 412, 468, 517, 553], "ζ = 1/2": [95, 119, 123, 124, 183, 195, 227, 249, 269, 345, 378, 388, 467, 516, 556]}, "(ζ, ζ, 0)": {"ζ = 0": [0, 0, 0, 108, 108, 194, 207, 244, 251, 388, 455, 460, 460, 488, 534], "ζ = 1/6*": [79, 83, 121, 134, 155, 171, 224, 255, 256, 367, 378, 428, 468, 522, 542], "ζ = 1/4": [103, 109, 123, 156, 174, 180, 238, 255, 257, 349, 366, 394, 479, 533, 534], "ζ = 1/3*": [114, 114, 121, 171, 179, 179, 248, 248, 257, 342, 373, 373, 488, 532, 532], "ζ = 1/2": [95, 119, 123, 124, 183, 195, 227, 249, 269, 345, 378, 388, 467, 516, 556]}, "(0, 0, ζ)": {"ζ = 0": [0, 0, 0, 108, 108, 194, 207, 207, 339, 388, 388, 460, 460, 488, 567], "ζ = 1/8*": [21, 21, 33, 106, 106, 189, 207, 207, 339, 389, 389, 460, 460, 488, 567], "ζ = 1/4*": [40, 40, 65, 102, 102, 178, 206, 206, 341, 390, 390, 459, 459, 488, 568], "ζ = 3/8*": [55, 55, 93, 95, 95, 162, 206, 206, 342, 392, 392, 457, 457, 488, 568], "ζ = 1/2": [63, 63, 91, 91, 107, 151, 206, 206, 342, 393, 393, 457, 457, 488, 568]}}, "density_of_states": {"bin_width_cm-1": 40, "percent_of_modes": [0, 3, 15, 10, 11, 8, 13, 0, 4, 11, 4, 7, 3, 11, 0]}, "mean_frequency_cm-1": 280, "mean_frequency_by_element_cm-1": {"Er": 139, "O": 434, "S": 251}, "debye_temperature_of_the_mean_frequency_K": 536, "widest_gap_cm-1": 0, "zero_point_energy_meV_per_atom": 52.0, "vibrational_free_energy_meV_per_atom": {"50 K": 52, "100 K": 50, "200 K": 38, "298 K": 17, "600 K": -85, "1000 K": -278}, "vibrational_entropy_J_per_K_mol_atoms": {"50 K": 1.8, "100 K": 6.6, "200 K": 16.3, "298 K": 24.1, "600 K": 39.9, "1000 K": 52.2}, "isochoric_heat_capacity_J_per_K_mol_atoms": {"50 K": 4.1, "100 K": 10.2, "200 K": 17.7, "298 K": 20.9, "600 K": 23.8, "1000 K": 24.5}, "isochoric_specific_heat_at_298_K_J_per_g_K": 0.263, "mean_on_site_force_constant_N_per_m": {"Er": 231, "O": 186, "S": 125}, "rms_displacement_along_one_axis_at_298_K_Å": {"Er": 0.061, "O": 0.071, "S": 0.071}, "rms_displacement_along_one_axis_at_0_K_Å": {"Er": 0.029, "O": 0.052, "S": 0.047}, "rms_displacement_by_axis_at_298_K_Å": {"Er": {"c": 0.062, "perpendicular to c": 0.061}, "O": {"c": 0.07, "perpendicular to c": 0.072}, "S": {"c": 0.067, "perpendicular to c": 0.073}}}, "ground_state": {"method": "r²SCAN", "program": "our DFT code", "energy_above_hull_meV_per_atom": 0, "magnetic_order_without_4f_moments": "none"}, "notes_on_the_results": {"notes": ["The zone's boundary is listed only where a wave doubles the cell. The softest mode there has 93% of its kinetic energy on Er, and moves the atoms mostly perpendicular to c. Er moves furthest.", "The spectrum has no gap wider than 6 cm⁻¹."]}, "run_times": {"this_property": ["Our DFT code, r²SCAN single point, 22 runs: from 7 s (5 atoms, 256 k-points) to 38 s (10 atoms, 128 k-points) on 4 vCPUs (AMD EPYC), summing to 7.4 min.", "Our DFT code, r²SCAN single point, 19 runs (20 atoms, 64 k-points): 14 to 21 s each on 16 vCPUs (AMD EPYC), summing to 5.5 min.", "Our DFT code, r²SCAN DFPT permittivity and Born charges with their ground state (5 atoms, 144 k-points, 144-point k-mesh for the field's response in a reduced basis, 400-point k-mesh for the sum of the electric susceptibility): 56 s on 4 vCPUs (AMD EPYC).", "phonopy, phonon spectrum and thermal properties from given force constants (5 atoms): 2 s on 4 vCPUs (AMD EPYC).", "phonopy, phonon density of states from given force constants (5 atoms): 2 s on 4 vCPUs (AMD EPYC).", "phonopy, phonon dispersion from given force constants (5 atoms): 2 s on 4 vCPUs (AMD EPYC).", "Together these used 2.0 vCPU-hours."]}}